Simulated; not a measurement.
{"formula": "Mg4MnPt5", "space_group": "P4/mmm", "property": "magnetic moments under pressure", "method": {"name": "r²SCAN, from cells of slightly less and more volume with the shape and atoms relaxed, at 0 K", "program": "dft", "known_error": "In our tests of r²SCAN on three strongly magnetic metals, the net moment's fall with pressure was within 12% of the measured one in two of them, but three times too small in YFe₂, and in 29 crystals whose d ln m/d ln V was 1 or more, another meta-GGA found no magnetic order in half, and typically differed by a factor of two in the rest."}, "notes": ["The values leave out spin–orbit coupling.", "The remaining notes are on the crystal's structure and ground state.", "r²SCAN can give a metal moments that are too large, or that the real one lacks, and can choose the wrong order."], "structure": {"cell": {"a": 2.944, "c": 17.693}, "sites": [["Mg", "2g", 0, 0, 0.1993], ["Mg", "2g", 0, 0, 0.3997], ["Mn", "1a", 0, 0, 0], ["Pt", "1d", 0.5, 0.5, 0.5], ["Pt", "2h", 0.5, 0.5, 0.0981], ["Pt", "2h", 0.5, 0.5, 0.2995]], "relaxed_in": "r²SCAN", "starting_structure": "a calculated one from the Alexandria database"}, "values": {"log_moment_slope_with_log_volume": 0.31, "hydrostatic_bulk_modulus_GPa": 144}, "ground_state": {"method": "r²SCAN", "program": "dft", "energy_above_hull_meV_per_atom": 10, "magnetic_order": "antiferromagnetic"}, "notes_on_the_results": {"notes": ["With 2% less and more volume (steps of 0.02 in ln V), and the shape and atoms relaxed, in the same magnetic order, the pressure changes by +3.01 and −2.73 GPa, which is a bulk modulus of 144 GPa. Each 1% of volume changes a by 0.31% and c by 0.38%.", "The integral of the spin density's size, which is 0.45 μB per atom, changes by −0.64% when squeezed and by +0.61% when stretched, so d ln m/d ln V is 0.31."]}, "run_times": {"this_property": ["r²SCAN relaxation in a fixed cell, 5 runs (20 atoms, 288 k-points, spin-polarised): from 33 s (1 step) to 65 s (2 steps) on 16 vCPUs (Intel Xeon), summing to 4.1 min."]}}